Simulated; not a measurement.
{"formula": "CoPO4", "space_group": "Pca2_1", "property": "relaxed structure and formation energy", "method": {"name": "r²SCAN+U (U = 2.3 eV on Co)", "program": "dft", "known_error": "On oxides and halides with a U in our tests, it missed measured formation enthalpies by 0.03 eV per atom and volumes by 1% on average. Its competing phases and elements may have used any of our builds. Put on one zero, their energies agreed within 0.13 meV per atom in nine of ten, but about one magnetic run in fifty ended in another state."}, "notes": ["A learned potential took the relaxation's first steps, and DFT finished it. No distortion of lower symmetry was looked for, except any that an order of spins or orbitals brings, so the crystal may be unstable against one.", "The hull is built from a list of measured and predicted phases of these elements, in the same method. Most of those were relaxed by a learned potential and then loosely by DFT, which in a few left the potential's cell as it was.", "The energies of the metals with a U, and of O₂, F₂ and Cl₂, each have a shift that is fitted to measured formation enthalpies.", "A label such as Co1 counts that element's sites, in the structure's order.", "The formation energy is relative to Co's fitted energy, black P (measured enthalpies usually start from red P or else from white P, which lies higher) and O₂'s fitted energy.", "In our tests on oxides, the gap in r²SCAN with a U missed measured ones by 0.5 eV on average, and was about as often too wide as too narrow.", "r²SCAN+U can choose the wrong magnetic order, or give one to a crystal that really has none."], "caution": "Some of these results are doubtful; see the notes after them.", "values": {"formation_energy_eV_per_atom": -1.884, "energy_above_hull_meV_per_atom": 71, "band_gap_eV": 1.63, "gap_is_direct": false, "least_direct_gap_eV": 1.64, "density_g_per_cm3": 2.8, "volume_Å3_per_atom": 15.23, "magnetic_order": "ferrimagnetic", "kind_of_order_is_decided_in_this_method": true, "net_moment_μB_per_formula_unit": 0.0, "dimensions_of_bonding": 3, "is_polar": true, "nearest_neighbours_Å": {"P–O": 1.53, "Co–O": 1.83}, "neighbours": {"Co1 and Co2": "4 O at 1.83 to 1.86 Å [CoO₄ tetrahedron, angles 103 to 116°]", "P1 and P2": "4 O at 1.53 to 1.54 Å", "O1, O2, O3, O4, O5, O6, O7 and O8": "1 P at 1.53 to 1.54 Å and 1 Co at 1.83 to 1.86 Å (P–O–Co 129 to 139°)"}, "lowest_mixture_of_other_formulas": [{"formula": "Co2P2O7", "space_group": "P2_1/c", "share_of_atoms": 0.917, "formation_energy_eV_per_atom": -2.133, "structure_is_from": "the Materials Project"}, {"formula": "O2", "share_of_atoms": 0.083}], "energy_above_that_mixture_meV_per_atom": 71}, "structure": {"cell": {"a": 10.255, "b": 5.2, "c": 13.707}, "sites": [["Co", "4a", 0.0356, 0.0602, 0], ["Co", "4a", 0.2249, 0.5663, 0.2487], ["P", "4a", 0.0262, 0.4381, 0.624], ["P", "4a", 0.2151, 0.0699, 0.3769], ["O", "4a", 0.008, 0.1509, 0.6024], ["O", "4a", 0.0164, 0.4023, 0.0352], ["O", "4a", 0.0521, 0.4954, 0.2163], ["O", "4a", 0.0685, 0.0505, 0.3988], ["O", "4a", 0.1716, 0.4869, 0.6438], ["O", "4a", 0.2081, 0.9878, 0.968], ["O", "4a", 0.2565, 0.3457, 0.352], ["O", "4a", 0.2444, 0.9009, 0.2874]], "relaxed_in": "r²SCAN+U (U = 2.3 eV on Co)", "before_relaxation": {"source": "a calculated one from the Materials Project", "space_group": "Pca2_1", "cell": {"a": 10.387, "b": 5.214, "c": 13.712}, "sites": [["Co", "4a", 0.04, 0.069, 0], ["Co", "4a", 0.2215, 0.5533, 0.2481], ["P", "4a", 0.0276, 0.4297, 0.6242], ["P", "4a", 0.213, 0.05, 0.3758], ["O", "4a", 0.003, 0.1413, 0.6041], ["O", "4a", 0.0155, 0.4119, 0.0341], ["O", "4a", 0.0486, 0.4947, 0.2172], ["O", "4a", 0.0683, 0.0056, 0.396], ["O", "4a", 0.1731, 0.4696, 0.6433], ["O", "4a", 0.2082, 0.9733, 0.9674], ["O", "4a", 0.2443, 0.3351, 0.3543], ["O", "4a", 0.2493, 0.8914, 0.2837]]}}, "notes_on_the_results": {"notes": ["Through its 4 O, each Co shares corners with 4 P. Through its 4 O, each P shares corners with 4 Co.", "Another structure of this formula, one from the Materials Project in space group Cmcm, lies 56 meV per atom below the crystal. That structure has a formation energy of −1.941 eV per atom and 10.6 Å³ per atom, and is listed with 12 atoms in its primitive cell. On its own mesh of k-points, that structure's gap is 1.4 eV in r²SCAN+U (a full calculation may find another magnetic order, and a gap that differs by about 1 eV).", "Another structure of this formula, one from the Materials Project in space group Pnma, lies 49 meV per atom below the crystal.", "Its opposed Co moments are equal, as in an antiferromagnet, and it counts as ferrimagnetic only because no symmetry relates their sites.", "Occupations of the d shells' natural orbitals, out of 1 for each spin, with U = 2.3 eV on Co: Co1, majority 1.00 × 2, 0.99 × 3 and minority 1.00, 0.28, 0.24, 0.22, 0.16; Co2, majority 1.00 × 2, 0.99 × 3 and minority 1.00, 0.28, 0.25, 0.21, 0.17.", "The electrons with a U may settle in several states, and this is the lowest that a search found in this cell.", "The band gap is indirect, from a point near k = (0.33, 0.5, 0) to the zone-boundary point k = (0, 0.5, 0). At their nearest, the two edges' k-points lie 0.20 Å⁻¹ apart. Both edges of the gap belong to the spin of the negative moments. The least direct gap within one spin lies at a point near k = (0.11, 0.5, 0). Here k is in the reciprocal axes of the conventional cell."]}, "run_times": {"relaxation_and_ground_state": ["The learned potential PET-OMat, first guess at the structure, which DFT may not use (48 atoms): 13 s on 4 vCPUs (AMD EPYC).", "r²SCAN+U single point, 59 runs (spin-polarised): from 20 s (48 atoms, 16 k-points, light settings) to 3.2 min (96 atoms, 36 k-points) on 16 vCPUs, summing to 46 min.", "r²SCAN+U single point, 3 runs (48 atoms, light settings): from 46 s (16 k-points) to 70 s (8 k-points, spin-polarised) on 4 vCPUs (Intel Xeon), summing to 3.0 min.", "r²SCAN+U search for the lowest filling of the orbitals, 2 runs (48 atoms, 4 k-points, spin-polarised, light settings): 2.2 to 11 min each on 4 vCPUs.", "r²SCAN+U relaxation (48 atoms, 16 k-points, spin-polarised, 8 steps): 2.5 min on 16 vCPUs (Intel Xeon).", "r²SCAN+U single point with band energies, 2 runs (48 atoms, 72 k-points, spin-polarised): 2.1 min (bands at 15 k-points) and 2.7 min (bands at 38 k-points) on 16 vCPUs (Intel Xeon).", "Together these used 15 vCPU-hours."]}}